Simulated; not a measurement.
{"formula": "AgCu2F5", "space_group": "P2_1/m", "property": "relaxed structure and formation energy", "method": {"name": "r²SCAN+U (U = 3 eV on Cu)", "program": "dft", "known_error": "On oxides, oxysalts and halides of mono- and divalent Cu in our tests, each left out of the fit of its elements' energies, it missed measured formation enthalpies by 0.02 eV per atom on average. Its competing phases and elements may have used any of our builds. Put on one zero, their energies agreed within 0.13 meV per atom in nine of ten, but about one magnetic run in fifty ended in another state."}, "notes": ["The hull is built from a list of measured and predicted phases of these elements, in the same method. Most of those were relaxed by a learned potential and then loosely by DFT, which in a few left the potential's cell as it was.", "The energies of the metals with a U, and of O₂, F₂ and Cl₂, each have a shift that is fitted to measured formation enthalpies.", "A label such as F1 counts that element's sites, in the structure's order.", "The formation energy is relative to fcc Ag, Cu's fitted energy and F₂'s fitted energy.", "Our list of phases has no other structure of this formula, so none was compared.", "In our tests on five chlorides and bromides, the gap in r²SCAN with a U was up to 1.5 eV too narrow. We have tested no fluoride, whose gap may be several eV too narrow.", "r²SCAN+U can choose the wrong magnetic order, or give one to a crystal that really has none.", "Where Cu is beyond divalent, the gap and the moments can be false: r²SCAN with a U gave both to LaCuO₃, whose films are paramagnetic metals (Wang et al., arXiv:2504.07369, 2025).", "With a U, an order of the d orbitals can distort a crystal far more than it really does."], "caution": "Some of these results are doubtful; see the notes after them.", "values": {"formation_energy_eV_per_atom": -1.669, "energy_above_hull_meV_per_atom": 40, "band_gap_eV": 2.22, "gap_is_direct": false, "least_direct_gap_eV": 2.26, "density_g_per_cm3": 5.47, "volume_Å3_per_atom": 12.52, "magnetic_order": "antiferromagnetic", "kind_of_order_is_decided_in_this_method": true, "net_moment_μB_per_formula_unit": 0.0, "dimensions_of_bonding": 3, "is_polar": false, "nearest_neighbours_Å": {"Cu–F": 1.87, "Ag–F": 2.47}, "neighbours": {"Ag": "8 F at 2.47 to 2.61 Å and 2 Ag at 3.14 Å", "Cu": "6 F (4 at 1.87 to 1.98 and 2 at 2.23 to 2.36 Å) [CuF₆ octahedron, uneven bonds, angles 81 to 100°]", "F1": "2 Cu at 1.95 Å (140° apart) and 2 Ag at 2.50 and 2.60 Å", "F2": "3 Cu (1 at 1.93, 1 at 1.98 and 1 at 2.36 Å, the nearest two 99° apart) and 1 Ag at 2.60 Å", "F3": "2 Cu at 1.87 and 2.23 Å (100° apart) and 2 Ag at 2.47 and 2.61 Å"}, "shortest_distances_of_other_pairs_Å": {"Cu–Cu": 2.97, "Ag–Cu": 3.18}, "lowest_mixture_of_other_formulas": [{"formula": "AgCuF3", "space_group": "P-1", "share_of_atoms": 0.625, "formation_energy_eV_per_atom": -1.607, "structure_is_from": "the Materials Project"}, {"formula": "CuF2", "space_group": "P2_1/c", "share_of_atoms": 0.375, "formation_energy_eV_per_atom": -1.878, "structure_is_from": "the Materials Project"}], "energy_above_that_mixture_meV_per_atom": 40}, "structure": {"cell": {"a": 3.143, "b": 12.121, "c": 5.374, "beta": 101.91}, "sites": [["Ag", "2e", 0.1332, 0.25, 0.1098], ["Cu", "4f", 0.1515, 0.599, 0.3811], ["F", "2e", 0.794, 0.25, 0.4924], ["F", "4f", 0.1618, 0.0642, 0.3561], ["F", "4f", 0.4924, 0.6266, 0.1409]], "relaxed_in": "r²SCAN+U (U = 3 eV on Cu)", "before_relaxation": {"source": "a calculated one from the Alexandria database", "space_group": "Cmcm", "cell": {"a": 3.761, "b": 11.957, "c": 10.804}, "sites": [["Ag", "4c", 0, 0.1982, 0.25], ["Cu", "8f", 0, 0.1139, 0.575], ["F", "4c", 0, 0.8381, 0.25], ["F", "8f", 0, 0.0692, 0.0955], ["F", "8f", 0, 0.3393, 0.0704]]}}, "notes_on_the_results": {"notes": ["DFT reaches this structure both by itself and after a learned potential has taken the relaxation's first steps. No distortion of lower symmetry was looked for, except any that an order of spins or orbitals brings, so the crystal may be unstable against one.", "The crystal's relaxation began in space group Cmcm with 16 atoms in the primitive cell, and didn't keep that symmetry.", "Through its 8 F, Ag shares faces with 2 Ag, edges with 6 Cu, and corners with 6 Cu. Through its 6 F, Cu shares edges with 3 Ag and 4 Cu, and corners with 3 Ag and 1 Cu (Cu–F–Cu 140°).", "Occupations of the d shells' natural orbitals, out of 1 for each spin, with U = 3 eV on Cu: Cu, majority 1.00 × 2, 0.99 × 3 and minority 1.00 × 3, 0.99, 0.22.", "The electrons with a U may settle in several states, and this is the lowest that a search found in this cell. The orbitals with a U have less symmetry than the starting structure, and the atoms were free to follow.", "The band gap is indirect, from the zone-boundary point k = (0.5, 0, 0) to a point near k = (0.3, 0, −0.6). The least direct gap lies at the zone-boundary point k = (0.5, 0, −0.5). Here k is in the reciprocal axes of the conventional cell."]}, "run_times": {"relaxation_and_ground_state": ["The learned potential PET-MAD, first guess at the structure, which DFT may not use (16 atoms): 14 s on 4 vCPUs (AMD EPYC).", "r²SCAN+U single point, 29 runs: from 9 s (16 atoms, 48 k-points, light settings) to 45 s (16 atoms, 108 k-points, spin-polarised, light settings) on 4 vCPUs (AMD EPYC), summing to 12 min.", "r²SCAN+U single point, 35 runs (spin-polarised): from 9 s (32 atoms, 24 k-points, light settings) to 47 s (32 atoms, 80 k-points, light settings) on 16 vCPUs (AMD EPYC), summing to 12 min.", "r²SCAN+U search for the lowest filling of the orbitals, 4 runs (spin-polarised, light settings): from 90 s (32 atoms, 10 k-points) to 2.5 min (16 atoms, 12 k-points) on 4 vCPUs (AMD EPYC), summing to 8.6 min.", "r²SCAN+U relaxation, 25 runs (spin-polarised): from 9 s (16 atoms, 48 k-points, 2 steps) to 2.5 min (32 atoms, 24 k-points, 28 steps) on 16 vCPUs (AMD EPYC), summing to 19 min.", "r²SCAN+U single point with band energies, 3 runs (16 atoms, 192 k-points, spin-polarised): from 33 s (bands at 41 k-points) to 49 s (bands at 125 k-points) on 16 vCPUs (AMD EPYC), summing to 2.0 min.", "Together these used 10 vCPU-hours."]}}